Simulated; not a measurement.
{"formula": "Y4ZnSe3", "space_group": "I4/mmm", "property": "band gap", "method": {"name": "HSE06, without phonons or spin–orbit coupling", "program": "dft", "known_error": "In our tests HSE06 closed several narrow gaps, of up to 0.3 eV, and an optical one of 0.75 eV. A zero can also be false where the real crystal has a lower symmetry."}, "notes": ["The calculation keeps the crystal's symmetry, so it could miss a gap that needs orbitals or charges to order, or atoms to pair."], "structure": {"cell": {"a": 5.793, "c": 11.573}, "sites": [["Y", "4c", 0, 0.5, 0], ["Y", "4e", 0, 0, 0.2472], ["Zn", "2a", 0, 0, 0], ["Se", "2b", 0, 0, 0.5], ["Se", "4d", 0, 0.5, 0.25]], "relaxed_in": "r²SCAN", "starting_structure": "a calculated one from the Alexandria database"}, "values": {"band_gap_eV": 0.0}, "ground_state": {"method": "r²SCAN", "program": "dft", "energy_above_hull_meV_per_atom": 13, "band_gap_eV": 0.0, "magnetic_order": "none"}, "run_times": {"this_property": ["HSE06 single point with band energies (8 atoms, 75 k-points, bands at 8 k-points): 1.8 min on 16 vCPUs (AMD EPYC)."]}}